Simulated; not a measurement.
{"material": "amorphous SiO₂/largely crystalline HfO₂ with an oxide layer of 75% Sm and 25% Zr", "family": "dipole layers between amorphous silica and largely crystalline hafnia", "design": {"dopant": "Zr", "codopant": "Sm", "share": 75}, "added_cations_1e14_per_cm2": {"Sm": 5.44, "Zr": 1.81}, "method": "Learned potentials made this structure. NEP89 quenched the two films, and PET-MAD relaxed them, and then, with every mass set to 25 u, melted the middle of the stack at 5000 K, held it at 3200 K for 4.5 ps, cooled it to 1400 K in 9 ps and then to 100 K, and relaxed it. r²SCAN in our DFT code at 500 eV (PAW, Γ point, dipole correction) then relaxed it for up to 12 steps, towards 0.12 eV/Å. Atoms tagged 0 stayed where the potentials put them, and those tagged 2 moved as one body. The undoped stacks' and crystalline oxides' values were calculated beforehand in our DFT code, with the same PAW files. A threshold shift is the vacuum step of a blank, which is the same stack with a layer of HfO₂, less this stack's. The learned potential is poor for open 4f shells, so it melted Y in place of Sm, and only the DFT relaxation tells the two apart. There Sm is trivalent, with its 4f electrons held in the core, so their levels are left out of the gap.", "check_against_measurements": "This method missed its check: for six elements, differences between mean shifts were 0.32 V off, where 0.25 was allowed and predicting no change gives 0.44. That supports a large change's direction, and not its size. The other quantities are unchecked. No measured shift was compared for Sm. No measured shift was compared for Zr.", "limits": "There is no silicon channel, gate metal or fixed charge, and the layer was put at the interface by hand. The potentials have no explicit long-range electrostatics. PET-MAD's energies favour large dipoles more than r²SCAN's do, so it probably exaggerates differences between layers. The slab's free faces can set its gap. The melt's height is fixed by an assumed volume for each oxide, which the added thickness mostly repeats.", "note": "This is one small glass. Its step scatters from glass to glass by 0.6 to 1.2 V, depending on the layer, so only the mean of many is a prediction. A state's shares are as our DFT code divides it among the atoms, and another division would give other shares.", "caution": "Some of these results are doubtful; see the notes after them.", "zero_of_the_shifts": "The blank only adds HfO₂ to HfO₂, which should shift nothing, yet its vacuum step lies 0.26 ± 0.05 V from that of the stack with no layer, for an unknown cause. So the zero of these shifts is unsure by about that much, and those from the blank were mostly more negative than the measured ones.", "threshold_shift_of_all_cells_V": {"mean": -0.406, "standard_error": 0.067, "cells": 128, "mean_from_the_stack_with_no_layer": -0.142}, "r2SCAN": {"vacuum_step_hafnia_less_silica_eV": 0.266, "slab_gap_eV": 3.56, "highest_filled_state_shares": {"O": 0.96, "Si": 0.0, "Hf": 0.04, "Sm": 0.0, "Zr": 0.0}, "lowest_empty_state_shares": {"O": 0.55, "Si": 0.1, "Hf": 0.01, "Sm": 0.31, "Zr": 0.04}, "threshold_shift_V": -2.652, "largest_force_left_eV_per_angstrom": 0.498, "dopants": {"Sm": {"effective_coordination_number": 5.08, "oxygen_bond_angstrom": 2.311, "share_of_its_oxygens_on_Si": 0.52, "share_of_its_oxygens_on_Hf": 0.59}, "Zr": {"effective_coordination_number": 4.68, "oxygen_bond_angstrom": 2.041, "share_of_its_oxygens_on_Si": 0.6, "share_of_its_oxygens_on_Hf": 0.4}}, "Si_O_Si_bridges": 39, "oxygens_on_one_Si": 18, "O_O_bonds": 0}, "structure_from_the_learned_potentials": {"cell_angstrom": [10.5, 10.5, 29.0], "elements": "O Si Si Si O O O Si O O O Si Si O Si O Si Si Si O Si O O Si O O O Si Si O O O O O Si O O Si O O Si O O O O Si O O Si O O O O Si O Si O O O Si Si O O Si O O O O O O O O Hf O O Hf O O O O Hf O O Hf Hf O Hf O O O Hf O Hf O O O O O Hf O Hf O O O Hf O O Hf O O Hf Hf O O Hf O O O O Hf Hf O O O O Hf O Hf O O Hf O O O Hf O O O Hf O Hf O O Hf O O Sm O Sm O O Zr Zr O O Sm O Sm O O O O Sm O Sm", "tags": "111000111110010001101110010110011100010110000011001010110000011100100001212122111212211222111112212121112212111121222211221111222212112222221121111111111111111111111", "positions_angstrom": [[1.879, 2.439, 10.932], [3.485, 2.49, 10.881], [6.613, 7.057, 9.06], [1.159, 3.825, 5.83], [6.919, 7.622, 5.845], [6.469, 1.469, 6.067], [0.036, 4.271, 9.769], [8.342, 0.946, 12.449], [9.184, 2.348, 12.388], [6.596, 4.026, 11.879], [3.524, 8.891, 11.053], [8.874, 3.632, 6.155], [10.361, 4.846, 8.33], [8.913, 4.989, 11.635], [3.841, 4.795, 5.634], [1.033, 4.197, 7.416], [7.846, 0.888, 6.744], [8.201, 1.45, 9.706], [3.32, 10.11, 10.036], [4.77, 3.497, 5.234], [6.028, 7.793, 12.006], [9.835, 1.073, 9.821], [9.39, 4.585, 14.692], [8.081, 8.376, 6.729], [1.217, 0.791, 8.066], [9.319, 10.203, 12.652], [1.856, 8.238, 7.247], [4.306, 2.081, 13.854], [0.42, 0.046, 9.2], [8.982, 2.022, 6.448], [10.392, 9.069, 8.699], [4.782, 7.074, 12.801], [9.855, 7.386, 11.016], [7.375, 1.26, 13.708], [2.26, 1.358, 6.964], [3.602, 4.779, 7.233], [3.718, 9.927, 8.457], [1.515, 1.369, 15.194], [2.317, 4.683, 5.041], [6.055, 9.196, 12.825], [7.584, 4.426, 10.706], [7.567, 8.204, 8.289], [1.594, 2.268, 5.815], [10.159, 4.002, 5.204], [4.715, 6.122, 5.312], [6.066, 3.047, 6.118], [4.016, 3.636, 9.799], [8.051, 3.079, 9.813], [0.318, 7.854, 7.723], [0.245, 6.421, 8.496], [1.61, 10.085, 10.226], [8.157, 9.908, 6.188], [1.238, 0.008, 14.41], [4.162, 3.597, 8.175], [1.606, 4.915, 15.316], [8.974, 6.609, 12.083], [7.372, 3.883, 5.593], [3.384, 2.216, 7.776], [7.768, 0.681, 8.33], [3.17, 9.232, 7.081], [5.41, 7.195, 6.322], [7.267, 5.648, 9.64], [5.93, 7.79, 10.341], [0.426, 4.096, 14.516], [5.585, 6.609, 7.837], [2.811, 0.039, 6.187], [3.983, 1.001, 10.438], [9.612, 7.793, 6.602], [8.996, 4.578, 7.478], [4.389, 8.449, 6.39], [5.712, 3.369, 7.69], [4.599, 0.49, 13.934], [4.22, 10.439, 23.53], [3.088, 7.605, 15.066], [5.693, 10.44, 22.145], [3.266, 10.204, 19.941], [2.928, 8.697, 23.902], [8.213, 6.938, 21.951], [6.226, 0.837, 16.272], [0.196, 8.035, 15.651], [6.604, 10.063, 14.755], [8.216, 3.439, 21.952], [9.351, 8.374, 19.475], [4.22, 3.44, 23.533], [6.804, 5.192, 22.437], [3.952, 8.498, 18.983], [10.295, 9.062, 13.96], [5.688, 6.941, 22.143], [0.121, 1.689, 23.953], [0.121, 8.691, 23.956], [6.265, 1.615, 18.124], [6.891, 5.096, 20.273], [0.482, 5.107, 18.646], [7.422, 10.344, 18.242], [1.554, 5.421, 20.309], [2.967, 10.441, 21.944], [5.368, 8.688, 23.958], [1.887, 8.744, 20.366], [9.472, 3.439, 23.533], [10.095, 3.232, 19.075], [1.554, 5.194, 22.431], [1.721, 3.695, 17.851], [9.647, 6.949, 13.535], [10.026, 0.589, 18.927], [1.558, 1.692, 22.43], [0.436, 6.943, 22.14], [4.508, 5.423, 16.714], [6.808, 1.69, 22.438], [6.872, 8.681, 20.312], [8.323, 8.878, 14.937], [2.889, 6.929, 19.812], [8.018, 7.001, 19.803], [5.692, 3.441, 22.146], [7.312, 1.734, 20.148], [1.557, 8.692, 22.429], [0.441, 10.442, 22.139], [0.119, 5.191, 23.956], [5.366, 5.191, 23.959], [2.854, 2.206, 14.672], [5.686, 4.995, 18.38], [9.47, 6.94, 23.533], [8.218, 10.434, 21.952], [1.896, 6.634, 18.032], [10.058, 5.919, 16.933], [6.846, 6.798, 18.099], [8.563, 10.161, 19.805], [2.965, 3.442, 21.949], [9.475, 10.438, 23.532], [8.179, 5.192, 23.906], [8.181, 1.692, 23.908], [0.93, 1.847, 18.493], [2.925, 5.196, 23.902], [5.229, 3.164, 14.628], [4.805, 3.092, 18.05], [6.806, 8.69, 22.436], [2.961, 6.95, 21.947], [0.44, 3.442, 22.14], [2.929, 1.693, 23.901], [4.217, 6.942, 23.531], [5.369, 1.69, 23.959], [1.626, 6.793, 16.102], [2.076, 1.322, 19.98], [8.179, 8.69, 23.909], [8.282, 3.585, 19.846], [4.835, 0.42, 18.916], [7.133, 5.711, 15.009], [1.382, 7.848, 10.913], [9.314, 5.459, 19.712], [5.134, 6.608, 15.025], [4.062, 2.691, 12.362], [1.781, 1.181, 16.77], [8.864, 6.6, 15.468], [0.169, 3.29, 11.445], [0.376, 2.515, 14.958], [7.284, 3.516, 18.11], [3.559, 9.035, 13.403], [5.613, 8.592, 15.752], [7.333, 3.654, 13.893], [1.42, 8.404, 12.85], [7.42, 6.99, 12.24], [0.879, 4.272, 12.955], [4.379, 5.706, 19.586], [5.833, 8.883, 18.023], [7.541, 0.792, 11.015], [3.417, 3.548, 16.519]]}, "structure_after_r2SCAN": {"cell_angstrom": [10.5, 10.5, 29.0], "elements": "O Si Si Si O O O Si O O O Si Si O Si O Si Si Si O Si O O Si O O O Si Si O O O O O Si O O Si O O Si O O O O Si O O Si O O O O Si O Si O O O Si Si O O Si O O O O O O O O Hf O O Hf O O O O Hf O O Hf Hf O Hf O O O Hf O Hf O O O O O Hf O Hf O O O Hf O O Hf O O Hf Hf O O Hf O O O O Hf Hf O O O O Hf O Hf O O Hf O O O Hf O O O Hf O Hf O O Hf O O Sm O Sm O O Zr Zr O O Sm O Sm O O O O Sm O Sm", "tags": "111000111110010001101110010110011100010110000011001010110000011100100001212122111212211222111112212121112212111121222211221111222212112222221121111111111111111111111", "positions_angstrom": [[1.844, 2.398, 10.722], [3.449, 2.444, 10.793], [6.638, 7.024, 9.056], [1.159, 3.825, 5.83], [6.919, 7.622, 5.845], [6.469, 1.469, 6.067], [0.005, 4.349, 9.807], [8.442, 0.667, 12.386], [9.256, 2.108, 12.343], [6.497, 3.823, 11.736], [3.466, 8.815, 11.028], [8.874, 3.632, 6.155], [10.361, 4.846, 8.33], [8.814, 4.817, 11.774], [3.841, 4.795, 5.634], [1.033, 4.197, 7.416], [7.846, 0.888, 6.744], [8.215, 1.397, 9.714], [3.297, 10.046, 10.042], [4.77, 3.497, 5.234], [5.916, 7.65, 11.983], [9.859, 1.081, 9.8], [9.625, 4.327, 14.784], [8.081, 8.376, 6.729], [1.217, 0.791, 8.066], [9.46, 9.942, 12.491], [1.856, 8.238, 7.247], [4.336, 1.915, 13.682], [0.44, 0.048, 9.206], [8.982, 2.022, 6.448], [10.392, 9.069, 8.699], [4.602, 6.964, 12.656], [9.559, 7.234, 11.09], [7.421, 1.03, 13.583], [2.26, 1.358, 6.964], [3.602, 4.779, 7.233], [3.718, 9.927, 8.457], [1.69, 1.072, 15.164], [2.317, 4.683, 5.041], [6.146, 8.957, 12.901], [7.543, 4.348, 10.682], [7.567, 8.204, 8.289], [1.594, 2.268, 5.815], [10.159, 4.002, 5.204], [4.715, 6.122, 5.312], [6.066, 3.047, 6.118], [4.012, 3.638, 9.782], [8.101, 3.022, 9.799], [0.318, 7.854, 7.723], [0.245, 6.421, 8.496], [1.589, 10.067, 10.241], [8.157, 9.908, 6.188], [1.315, -0.286, 14.395], [4.162, 3.597, 8.175], [1.847, 4.647, 15.262], [8.755, 6.468, 12.226], [7.372, 3.883, 5.593], [3.384, 2.216, 7.776], [7.768, 0.681, 8.33], [3.17, 9.232, 7.081], [5.41, 7.195, 6.322], [7.296, 5.602, 9.62], [5.956, 7.754, 10.326], [0.636, 3.784, 14.573], [5.585, 6.609, 7.837], [2.811, 0.039, 6.187], [3.964, 0.952, 10.4], [9.612, 7.793, 6.602], [8.996, 4.578, 7.478], [4.389, 8.449, 6.39], [5.712, 3.369, 7.69], [4.658, 0.339, 13.769], [4.732, 10.038, 23.41], [3.197, 7.351, 15.116], [6.204, 10.039, 22.025], [3.542, 9.932, 19.782], [3.439, 8.295, 23.782], [8.724, 6.537, 21.831], [6.121, 0.812, 16.261], [0.103, 7.584, 15.701], [6.589, 10.002, 14.785], [8.727, 3.038, 21.832], [9.85, 8.05, 19.354], [4.732, 3.038, 23.413], [7.316, 4.791, 22.316], [3.965, 8.404, 18.549], [10.157, 8.861, 14.108], [6.199, 6.539, 22.023], [0.633, 1.288, 23.833], [0.632, 8.289, 23.835], [6.584, 1.267, 18.146], [7.357, 4.736, 20.105], [1.01, 4.641, 18.666], [7.684, 9.983, 18.063], [2.242, 5.019, 20.187], [3.478, 10.039, 21.824], [5.88, 8.287, 23.838], [2.306, 8.336, 20.291], [9.984, 3.038, 23.413], [10.467, 2.821, 18.908], [2.065, 4.792, 22.311], [2.156, 3.238, 17.803], [9.273, 6.902, 13.698], [10.335, 0.167, 18.673], [2.069, 1.29, 22.31], [0.948, 6.541, 22.02], [4.998, 5.038, 16.631], [7.319, 1.288, 22.318], [7.369, 8.203, 20.138], [8.498, 9.457, 14.999], [3.351, 6.687, 19.639], [8.669, 6.585, 19.69], [6.204, 3.039, 22.026], [7.813, 1.32, 20.054], [2.068, 8.291, 22.308], [0.953, 10.04, 22.019], [0.63, 4.79, 23.836], [5.877, 4.79, 23.839], [2.918, 1.968, 14.541], [6.224, 4.669, 18.22], [9.982, 6.539, 23.412], [8.73, 10.032, 21.832], [2.305, 6.208, 17.933], [10.462, 5.405, 17.076], [7.774, 6.288, 17.722], [8.895, 9.8, 19.623], [3.476, 3.041, 21.829], [9.987, 10.036, 23.412], [8.69, 4.791, 23.786], [8.693, 1.291, 23.787], [1.252, 1.431, 18.352], [3.436, 4.794, 23.782], [5.31, 2.944, 14.453], [5.222, 2.894, 18.259], [7.317, 8.289, 22.316], [3.472, 6.548, 21.826], [0.951, 3.041, 22.02], [3.44, 1.291, 23.781], [4.729, 6.54, 23.411], [5.88, 1.288, 23.838], [1.723, 6.5, 16.088], [2.315, 1.002, 19.937], [8.69, 8.288, 23.789], [8.716, 3.192, 19.742], [5.271, 0.09, 19.107], [7.303, 5.271, 15.076], [1.14, 7.73, 10.878], [9.892, 5.005, 19.85], [5.335, 6.378, 14.842], [3.976, 2.635, 12.28], [2.151, 0.761, 16.673], [8.984, 6.029, 15.869], [0.147, 3.163, 11.385], [0.537, 2.226, 15.11], [7.728, 3.11, 17.988], [3.365, 8.863, 13.415], [5.99, 8.288, 15.777], [7.5, 3.411, 13.739], [1.282, 8.074, 12.884], [7.142, 6.615, 12.295], [0.949, 3.889, 12.97], [5.237, 6.176, 19.149], [6.128, 8.323, 18.101], [7.597, 0.625, 10.965], [3.91, 3.119, 16.476]]}, "notes_on_the_results": {"known_limit": "Where our DFT code holds a lanthanide's 4f shell in the core, it uses pslibrary's PAW files with an added f projector. That projector was set by agreement with VASP, so a repeat in VASP isn't wholly independent. "}, "run_times": ["melt and quench of 2 cells with the learned potential PET-MAD, 64 runs (165 atoms): 2,221 to 6,675 s each on 4 vCPUs (AMD EPYC, Intel Xeon).", "r²SCAN relaxation in our DFT code, 128 runs (165 atoms): 161 to 1,222 s each on 16 vCPUs (AMD EPYC, Intel Xeon).", "HSE06 single point in our DFT code, 4 runs (165 atoms): 526 to 1,057 s each on 16 vCPUs (AMD EPYC, Intel Xeon)."]}